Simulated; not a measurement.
{"formula": "Cu2InF8", "space_group": "C2/m", "property": "orbital make-up of the electronic states", "method": {"name": "r²SCAN, with Löwdin's projections of the states", "program": "our DFT code", "known_error": "In our tests on 61 crystals, our DFT code and VASP agreed within 0.05 eV on a centre and 1 point on a share nine times in ten, but another choice of orbitals often changes a share by 10 to 60% of itself, and typically moves a centre by 0.1 eV, or by 0.3 for an early metal's d and 0.7 for a metal's p."}, "notes": ["Our DFT code projects the states on free atoms' orbitals, made orthogonal by Löwdin's method, and our own script averages over energy, so counts and shares are approximate.", "A shell's centre is the mean energy of the middle 80% of its filled states, over all its element's atoms, and its marks are the means around their 10% and 90% points. Its count includes its share of the bonds, so a formally empty shell has one too.", "What a shell has below the lowest energy that is counted, as in the 2s bands of N, O and F, is left out, so its count can be short.", "Energies are from the Fermi level, and states are counted down to −12 eV, or −17 for In 5s. A shell may have gaps between its marks, so its centre is a mean and needn't be a level. Weight in a distant band can pull a mark far out, and the centre too.", "Densities of states are of both spins, and are converged to about 5%, except beside narrow peaks and in dips. Those at the Fermi level are averaged over about 0.1 eV, so beside a steep edge they take in its tail.", "The rest of the states lies in shells that aren't named, such as most elements' outer s, or in no orbital, as between the atoms. Most metals' empty p shells aren't projected on, so their neighbours' counts and shares take in part of that weight.", "These states are calculated without spin–orbit coupling, which would split In 5p.", "The remaining notes are on the crystal's structure and ground state.", "Without a U, r²SCAN can turn an insulating oxide or halide with moments into a metal.", "r²SCAN can give a metal moments that are too large, or that the real one lacks, and can choose the wrong order."], "values": {"filled_shells": {"Cu 3d": {"electrons_per_atom": 8.9, "centre_eV": -3.16, "lower_mark_eV": -5.6, "upper_mark_eV": -1.2}, "In 5s": {"electrons_per_atom": 0.4, "centre_eV": -6.04, "lower_mark_eV": -6.8, "upper_mark_eV": -3.1}, "In 5p": {"electrons_per_atom": 0.5, "centre_eV": -4.22, "lower_mark_eV": -5.9, "upper_mark_eV": -2.2}, "F 2p": {"electrons_per_atom": 5.6, "centre_eV": -3.28, "lower_mark_eV": -5.6, "upper_mark_eV": -1.6}}, "states_at_the_fermi_level_per_eV_per_atom": 0.092, "mean_states_per_eV_per_atom_in_ranges_from_the_fermi_level": {"−1.5 to 0 eV": 0.37, "−0.3 to 0 eV": 0.091, "0 to 0.3 eV": 0.1, "0 to 1.5 eV": 0.17}, "shares_at_the_fermi_level_percent": {"Cu 3d": 69, "F 2p": 27, "the rest": 3}, "states_at_the_fermi_level_per_eV_per_atom_of_its_element": {"Cu 3d": 0.35, "In 5s": 0.001, "In 5p": 0.001, "F 2p": 0.035}}, "structure": {"cell": {"a": 9.262, "b": 6.766, "c": 4.258, "beta": 90.99}, "sites": [["Cu", "4i", 0.3833, 0, 0.7499], ["In", "2a", 0, 0, 0], ["F", "4i", 0.1825, 0, 0.7293], ["F", "4i", 0.4093, 0, 0.2489], ["F", "8j", 0.1092, 0.2234, 0.2459]], "relaxed_in": "r²SCAN", "starting_structure": "a calculated one from the Alexandria database"}, "ground_state": {"method": "r²SCAN", "program": "our DFT code", "energy_above_hull_meV_per_atom": 41, "magnetic_order": "antiferromagnetic"}, "notes_on_the_results": {"notes": ["Within 1.5 eV of the Fermi level the density of states, per eV and atom and averaged over about 0.1 eV, is highest (1.22) at −1.40 eV. Unaveraged, it is under 0.002, as in a gap or a very light band, from about +0.63 to +1.13 eV.", "The remaining notes are on the crystal's structure and ground state.", "The ground state's Fermi level lies about 0.6 eV below a gap of about 0.6 eV, with 2 holes between them for every 22 atoms."]}, "run_times": {"this_property": ["Our DFT code, r²SCAN single point with density of states (22 atoms, 224 k-points, 1,152-point k-mesh for the density of states, spin-polarised): 4.5 min on 16 vCPUs (AMD EPYC)."]}}